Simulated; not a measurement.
{"formula": "Hg3Se2Cl2", "space_group": "I2_13", "property": "point defect", "of": {"defect": "La on Hg's site"}, "method": {"name": "r²SCAN+rVV10 supercell at one k-point, searched from several starting structures in PBEsol, corrected for its size, and set against HSE06's band edges", "program": "VASP 6.6.1, with our DFT code for the band edges and the permittivity, and pydefect 0.10.1 for the correction"}, "notes": ["Charges from +1 to −1 were calculated, in a supercell of 56 atoms whose images lie 12.8 Å apart. There, at one mean-value k-point, away from Γ, VASP relaxed eleven defect structures with PBEsol, and then, with r²SCAN+rVV10, the best at each charge that the defect held. A relaxation stops, often at its first step in the second functional, once it is predicted to gain under 4 meV more in the first or 8 meV in the second, and that gain is counted. One that runs out of steps may have up to 50 meV left. The size correction (after Kumagai and Oba) uses a static permittivity of 14.2.", "Only the nearest neighbours are listed, so longer bonds may be left out.", "The remaining notes are on the crystal's structure and ground state.", "The gap in r²SCAN+rVV10 is typically 20 to 30% too narrow, by our tests."], "caution": "Some of these results are doubtful; see the notes after them.", "structure": {"cell": {"a": 9.058}, "sites": [["Hg", "12b", 0.3084, 0, 0.25], ["Se", "8a", 0.2768, 0.2768, 0.2768], ["Cl", "8a", 0.0189, 0.0189, 0.0189]], "relaxed_in": "r²SCAN+rVV10", "starting_structure": "a measured one from the Crystallography Open Database"}, "values": {"stable_charges": null, "transition_levels": null, "formation_energy_with_fermi_level_at_valence_band_top_eV": null, "formation_energy_with_fermi_level_in_mid_gap_eV": null}, "ground_state": {"method": "r²SCAN+rVV10", "program": "our DFT code", "energy_above_hull_meV_per_atom": 0, "magnetic_order": "none"}, "notes_on_the_results": {"notes": ["The band edges are HSE06's, by our DFT code, 2.9 eV apart. Aligned by the mean electrostatic potential, HSE06's valence-band top lies 0.39 eV below r²SCAN+rVV10's, and its conduction-band bottom 0.28 eV above r²SCAN+rVV10's, whose gap is 2.21 eV with the supercell's settings. These values leave out spin–orbit coupling, which narrows the ground state's gap by 0.02 eV. Unless it is said below, a deep level stays put while those edges move, so its depth changes by that edge's shift.", "The defect's levels aren't settled, since at a charge of −1 the whole cell rearranged. Started from the same rearrangement, the perfect supercell gains nothing that matters in PBEsol, so the rearrangement is the defect's own, and reaches too far for this cell.", "The study goes on without counting those runs of the defect, so none of the numbers below is settled. As the Fermi level rises through the gap, the defect's charge goes from +1 to 0. (+1/0) lies 2.83 eV above the valence-band top and 0.06 eV below the conduction-band bottom: its electron traps itself on and around one Hg (one with 1 Cl and 2 Se neighbours). That comes from the closed shell's own orbital, counted from the band edge, which avoids the self-interaction that spreads such a carrier. This level moves with that edge, so HSE06's shift is no part of its depth. In our tests an electron that spreads this far over its neighbours came out up to 1 eV deeper than in HSE06, where that charge often wasn't stable.", "At a charge of +1, it has 4 Cl at 2.77 to 2.84 Å and 2 Se at 3.01 Å, where Hg had 2 Se at 2.54 Å and 2 Cl at 2.90 Å. At a charge of 0 the defect has the trapped electron. 34% of its orbital is on one Hg, with 38% in all on two Se nearby. The Hg's 2 bonds to Se, of 2.54 Å, lengthen by between 0.30 and 0.37 Å, and its bond to Cl, of 2.83 Å, lengthens by 0.02 Å. The Hg moves 0.27 Å relative to those neighbours.", "Formation energy, not settled: 0.67 eV with the Fermi level in mid-gap (−0.77 eV at the valence-band top and 2.06 eV at the conduction-band bottom), under the conditions of growth that favour the defect most, with chemical potentials, counted from the elements at 0 K, of −6.83 eV for La and 0.00 eV for Hg, in equilibrium with elemental Hg, solid HgSe from the Materials Project and solid LaCl₃ from the Materials Project. Where the energy is below zero, the defect would form until it had moved the Fermi level.", "At a charge of −1 at least one starting structure didn't settle, or rearranged the whole cell, and is left out. Where La has a partly filled d or f shell, its levels are less sure, since r²SCAN misplaces such a shell. At a charge of −1 the extra electrons spread widely from each of the search's usual starting structures that settled in PBEsol, whose conduction band lies too low. So four distorted starting structures were relaxed again at a k-point where that band lies 0.35 eV higher. The lowest structure that kept those electrons localised is the best at that charge back at the usual k-point, but its distortion reaches too far for this cell. A DX centre isn't ruled out.", "These further numbers aren't settled. A state at a charge of −1 isn't counted, since the whole cell rearranged. If it is counted, then by r²SCAN+rVV10's own states, at +1 and −1, without the trapped one, (+1/−1) lies 0.28 eV below the conduction-band bottom. The distortion that traps the electron costs 1.14 eV, so that its light would peak at 1.69 eV."], "on_the_method": {"known_error": "Twenty donors' levels were 0.15 eV from measured ones on average, but the seven deeper than 0.1 eV were 0.4 off and the worst 1.4; formation energies were 0.5 eV off for Schottky and Frenkel pairs, nearly all in halides, and a like calculation of neutral oxygen vacancies was 0.8 eV off."}}, "run_times": {"this_property": ["Our DFT code, r²SCAN single point, 2 runs (14 atoms): 10 s (3×3×3 k-mesh) and 23 s (5×5×5 k-mesh) on 4 vCPUs (Intel Xeon).", "Our DFT code, r²SCAN single point with band energies, 2 runs (14 atoms, 3×3×3 k-mesh): 20 s (bands at 9 k-points) and 23 s (bands at 22 k-points) on 4 vCPUs (Intel Xeon).", "Our DFT code, HSE06 single point with band energies (14 atoms, 3×3×3 k-mesh, bands at 1 k-point): 30 s on 16 vCPUs (AMD EPYC).", "Our DFT code, r²SCAN single point with band energies (14 atoms, 4×4×4 k-mesh, bands at 4 k-points): 19 s on 4 vCPUs (Intel Xeon).", "Our DFT code, r²SCAN DFPT Γ-point phonons, permittivity and Born charges with their ground state (14 atoms, 4×4×4 k-mesh, further k-points of its own for the field's response): 45 s on 16 vCPUs (AMD EPYC).", "pydefect, finite-size charge corrections, 18 runs: 2 to 3 s each on 4 vCPUs, summing to 40 s.", "Its runs, timed or not, include those on the perfect crystal, and any on an element, but not those behind its hull of competing phases."]}}